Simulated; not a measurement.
{"formula": "SrAu2", "space_group": "I4_1/amd", "property": "optical response and colour of a metal", "method": {"name": "r²SCAN", "program": "dft", "known_error": "In our tests on 21 metals, its reflectance near 633 nm missed the measured one by 4 percentage points in the median, but by 19 to 28 in copper, TiN and AuAl₂, and in an earlier test by 38 in VN."}, "notes": ["The spectrum is that of independent particles, without local fields or spin–orbit coupling. The free electrons' damping isn't calculated, but taken as 0.1 eV. The transitions between bands are smeared by 0.1 eV, and their lifetimes, which would smooth peaks and dips, are left out.", "A reflectance is a flat surface's at normal incidence, and the colour is that of its mirror reflection in daylight. They and ε are means over polarisations. The film is free-standing and has that mean ε, and the sunlight is AM1.5G. The sphere is far smaller than the wavelength, and a value for a range is a mean over photon energy. The dip is the lowest clear local minimum from 390 to 750 nm, and its place is only rough.", "r²SCAN puts the filled d bands of Au too high, so any transitions from them begin too low, in a true metal by some tenths of an eV.", "The lowest plasmon is taken as the first energy at which ε₁ rises through zero with an ε₂ under 2, or under 5 if that zero is sharp. The strongest peak of energy loss can lie far higher."], "structure": {"origin_choice": 2, "cell": {"a": 4.257, "c": 17.49}, "sites": [["Sr", "4a", 0, 0.75, 0.125], ["Au", "8e", 0, 0.25, 0.2977]], "relaxed_in": "r²SCAN", "starting_structure": "a calculated one from the Alexandria database"}, "values": {"unscreened_plasma_energy_of_free_electrons_eV": 4.19, "least_unscreened_plasma_energy_over_polarisations_eV": 3.54, "polarisation_of_plasmon_and_onset": "along c", "lowest_plasmon_eV": 7.91, "interband_onset_eV": null, "reflectance_percent": {"450 nm": 50, "550 nm": 49, "633 nm": 41, "650 nm": 40}, "permittivity_at_633_nm": {"ε1": 0.85, "ε2": 11}, "dip_in_reflectance": {"wavelength_nm": 650, "reflectance_percent": 40}, "interband_ε2": {"0.5 eV": 15, "0.75 eV": 28, "1 eV": 23, "1.25 eV": 18, "1.5 eV": 12, "2 eV": 12, "3 eV": 7.1, "5 eV": 5.5}, "colour_CIELAB": {"L*": 75, "a*": -5, "b*": -3, "C*": 6}, "sunlight_absorbed_by_an_opaque_piece_percent": 49, "daylight_through_a_10_nm_film_percent": 36, "width_of_hyperbolic_range_eV": 0.0, "absorption_of_a_small_sphere_in_water_um2_per_um3": {"400 to 700 nm": 22, "700 to 1350 nm": 9.4}, "mean_interband_ε2_from_800_to_2500_nm": 20}, "ground_state": {"method": "r²SCAN", "program": "dft", "energy_above_hull_meV_per_atom": 32, "magnetic_order": "none"}, "notes_on_the_results": {"notes": ["The free electrons' plasma energy is 4.19 eV (3.5 across c and 5.2 along c). The plasmon is given for light polarised along c, where the crystal conducts best. That polarisation's ε₁ first rises through zero at 4.47 eV, but with an ε₂ of 4.9 that is too damped to count as a plasmon. With such a loss a zero counts only if its width is under a fifth of its energy, and this one's width is more than that energy. The lowest zero that is sharp, or has little loss, is the plasmon at 7.91 eV. By axis, the lowest plasmons are: 7.77 eV (a zero at 1.57 eV is too damped) across c and 7.91 eV (a zero at 4.47 eV is too damped) along c.", "Up to 8 eV, the mean ε₂ of the transitions between bands has local peaks of 28 at 0.8 eV and 5.8 at 4.2 eV. For light polarised along c, the ε₂ of the transitions between bands is already over 1 at 0.3 eV, the lowest energy that is looked at, so no onset is given. A clear window, in which it stays under 1 just above the plasmon, is looked for only where the plasmon lies under 5 eV.", "At 633 nm, by axis, ε is 5.0 + 7.4i across c and −7.4 + 19i along c. Depending on the polarisation, it reflects 31% across c and 62% along c, a contrast of 31 points.", "Between 0.5 and 5 eV, a small sphere of it in water absorbs with its most prominent peak at 3.36 eV, where its cross-section for each volume is 60 μm² per μm³ and ε is −2.4 + 3.9i for the polarisation that absorbs most. The sphere's plasmon needs ε₁ near −3.5 and a small ε₂.", "From 4.91 eV to 6.13 eV, ε₁ is negative for one polarisation and positive for another, and that is the widest of several such stretches. But to count as hyperbolic it has to be larger in size than ε₂ in both, and no such range is 0.05 eV wide. Within that stretch it comes nearest at 5.36 eV, where ε is 1.3 + 4.7i across c and −2.9 + 4.2i along c.", "The remaining notes are on the crystal's structure and ground state.", "The crystal lies 32 meV per atom above another structure of this formula, a measured one (COD 1510467) in space group Imma."]}, "run_times": {"this_property": ["r²SCAN single point with independent-particle optics (6 atoms, 400 k-points, 200-point k-mesh for the optics, 103 bands, k·p interpolation between the k-points): 61 s on 4 vCPUs (Intel Xeon)."]}}